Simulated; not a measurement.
{"formula": "K3Cu2CoF9", "space_group": "P4/mmm", "property": "magnetic ground state among collinear orders", "method": {"name": "r²SCAN+U (U = 2.3 eV on Co)", "program": "dft", "known_error": "On oxides and halides with a U in our tests, it told rightly whether a magnet has a net moment or is an antiferromagnet in 158 of 184, missed measured ordered moments by 0.3 μB on average, and gave an order to 10 of 11 that really have none. Its competing phases and elements may have used any of our builds. Put on one zero, their energies agreed within 0.13 meV per atom in nine of ten, but about one magnetic run in fifty ended in another state."}, "notes": ["The moments are spins alone, and a site's is that within a sphere whose radius is about 0.4 of its atom's shortest bond.", "A label such as F1 counts that element's sites, in the structure's order.", "The polarisation is averaged over about 0.1 eV."], "caution": "Some of these results are doubtful; see the notes after them.", "values": {"magnetic_order": "ferrimagnetic", "kind_of_order_is_decided_in_this_method": true, "net_moment_μB_per_formula_unit": 1.0, "magnetisation_T": 0.059, "site_moments_μB": {"Cu": -0.76, "Co": 2.62, "F1": -0.09, "F2": 0.05, "F4": -0.08}, "spin_polarisation_at_fermi_level_percent": 100, "whole_band_gap_of_the_insulating_spin_eV": 3.37, "list_of_orders": [{"order": "the ground state's order (spins opposed in none of the Cu–Cu pairs at 3.98 Å, none at 4.03 Å and all of the Co–Cu pairs at 4.06 Å)", "energy_meV_per_magnetic_atom": -17.6}, {"order": "spins opposed in all of the Cu–Cu pairs at 3.98 Å, none at 4.03 Å and all of the Co–Cu pairs at 4.06 Å", "energy_meV_per_magnetic_atom": -0.5}, {"order": "parallel spins", "energy_meV_per_magnetic_atom": 0}, {"order": "spins opposed in all of the Cu–Cu pairs at 3.98 Å, all at 4.03 Å and all of the Co–Cu pairs at 4.06 Å (0.6 μB on Cu)", "energy_meV_per_magnetic_atom": 61}]}, "structure": {"cell": {"a": 4.035, "c": 12.047}, "sites": [["K", "1a", 0, 0, 0], ["K", "2g", 0, 0, 0.3298], ["Cu", "2h", 0.5, 0.5, 0.165], ["Co", "1d", 0.5, 0.5, 0.5], ["F", "1c", 0.5, 0.5, 0], ["F", "2e", 0, 0.5, 0.5], ["F", "2h", 0.5, 0.5, 0.3311], ["F", "4i", 0, 0.5, 0.1653]], "relaxed_in": "r²SCAN+U (U = 2.3 eV on Co)", "starting_structure": "a calculated one, made by putting other elements into a structure from the Materials Project or the Crystallography Open Database and relaxing it with the learned potential PET-OMat"}, "ground_state": {"method": "r²SCAN+U", "program": "dft", "energy_above_hull_meV_per_atom": 18}, "notes_on_the_results": {"notes": ["By their coarse meshes of k-points, the list's energies can be several meV off.", "Spins are parallel out to 3.97 Å, and opposed in all of the Co–Cu pairs at 4.04 Å and in none of the Cu–Cu pairs at 5.66 Å. The pairs that F bridges at over 140° are Cu–F–Cu at 3.97 Å (180°) and 4.03 Å (180°), all parallel; Co–F–Co at 4.03 Å (180°), all parallel; and Co–F–Cu at 4.04 Å (179°), all opposed.", "This is the lowest state found from 14 collinear starts. The list's distances and energies, per Cu or Co atom, are from rougher runs with fewer k-points, on the structure relaxed from parallel spins. With the two compared states relaxed and with the full k-points, this state lies 19.7 meV per Cu or Co atom below parallel spins. The list leaves out further states, from +3.9 up.", "The electrons with a U may settle in several states, and this is the lowest that a search found in this cell. The orbitals with a U have less symmetry than the starting structure, and the atoms were free to follow. A run that starts from free atoms' orbitals, with high parallel spins, ends instead in another metallic state. That lies 55 meV per atom above the lowest state that a search of the orbitals finds, with both on a starting guess that a learned potential had relaxed and DFT hadn't.", "The ground state's Fermi level lies about 1.0 eV below a gap of about 1.7 eV, with 2 holes between them for every 15 atoms. It is a half-metal, with its gap in the minority spin.", "The crystal comes out as a metal with its U, which suits insulators: a U favours moments, and an order of charges or orbitals that would open a gap can be missed."]}}